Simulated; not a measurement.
{"material": "amorphous La₇₃Sr₂₇ oxide", "family": "amorphous high-κ oxides", "design": {"base": "La", "second": "Sr", "second_percent": 27, "third": null, "third_percent": 0, "fourth": null, "fourth_percent": 0, "nitrogen": 0}, "nominal_atomic_percent": {"La": 30.87, "O": 57.72, "Sr": 11.42}, "method": "One cell of this glass, which learned potentials quenched from the melt and DFT then relaxed. One cell's values scatter about the glass's. Springs kept the hot anions from pairing. So fast a quench leaves more disorder than a real glass has, and the composition may really crystallise or unmix. VASP then calculated the cells in r²SCAN+rVV10 at one k-point, without spin. A cell counts as relaxed if no force is over 0.15 eV/Å. A learned potential proposes how the ions follow a strain or a field, and directions in which it slides are pinned. That can leave one cell's modulus a fifth too high. The moduli are Voigt's averages, an upper bound. Neighbours are counted within 1.32 times the cation's usual distance to its three nearest anions, and their means are over the cations. The mean bond length averages each kind of bond's median. The formation energy is from the elements' crystals and molecules, whose runs had their own cutoff and k-meshes, with no correction. The electrons' responses are plain r²SCAN's. The spectrum is of independent electrons on a finer mesh, with the empty bands raised by HSE06's shift. Tauc's line is fitted where α is 30,000 to 200,000 per cm, and no gap is given where it ends well below the cells' lowest transitions. The index is at 633 nm, from ε∞ in a finite field, with that spectrum's dispersion.", "check_against_measurements": {"summary": "Against measurements on dense films and bulk glasses of oxides and oxynitrides, this method's mean error, and its root-mean-square error in a change, were: density 1% low and 5% (45 cases); Young's modulus 18% low and 21% (29 cases); index 1% high and 3% (34 cases); dielectric constant κ 3% low and 37% (76 cases); Tauc gap 13% low and 23% (31 cases, and 1 with no value). Over amorphous materials of all sorts, they were 1% high and 2% for 50 bond lengths, and 1% high and 13% for 53 coordination numbers. No formation energy or thermal conductivity was compared.", "properties": {"density": {"bar": "met", "least_change_taken_as_resolved": "12%"}, "Young's modulus": {"bar": "missed, with an error in a change of 21% (23% among films), against a bar of 11% and 64% for predicting no change", "least_change_taken_as_resolved": "26%"}, "refractive index": {"bar": "missed, with an error in a change of 4.1% among films, against a bar of 3.5% and 19% for predicting no change", "least_change_taken_as_resolved": "7%"}, "dielectric constant κ": {"bar": "missed, with an error in a change of 37% (45% among films), against a bar of 15% and 90% for predicting no change", "least_change_taken_as_resolved": "57%"}, "Tauc gap": {"bar": "missed, with an error in a change of 23%, against a bar of 9% and 39% for predicting no change", "least_change_taken_as_resolved": "26%"}, "mean bond length": {"bar": "missed, with an error in a change of 2.7% among films, against a bar of 2% and 22% for predicting no change", "least_change_taken_as_resolved": "4%"}, "mean coordination number": {"bar": "missed, with an error in a change of 13% (15% among films), against a bar of 10% and 69% for predicting no change", "least_change_taken_as_resolved": "17%"}}}, "known_limit": "In the comparison with measurements, five of nine films with much La or Zr had a calculated κ of 1.6 to 1.8 times the measured one, though two of LaLuO₃ had a third too little. So a rise in κ that comes from adding either may not be real.", "atoms_in_the_cell": {"La": 30, "O": 56, "Sr": 11}, "density_g_per_cm3": 5.676, "youngs_modulus_gpa": 62.551, "mean_coordination": 5.927, "mean_bond_length_angstrom": 2.451, "formation_energy_ev_per_atom": -3.429, "static_dielectric_constant": 23.456, "refractive_index": 2.023, "tauc_gap_ev": 4.427, "bulk_modulus_gpa": 55.421, "shear_modulus_gpa": 23.84, "electronic_dielectric_constant": 3.948, "hse06_gap_between_levels_at_gamma_ev": 3.715, "failures": [], "structure_from_the_learned_potential": {"cubic_cell_side_angstrom": 12.068, "positions_angstrom": {"La": [[2.211, 4.932, 0.283], [0.061, 8.632, 7.171], [8.028, 4.19, 12.034], [11.13, 1.93, 10.828], [5.006, 5.075, 10.13], [5.873, 8.759, 8.833], [3.622, 11.383, 10.002], [8.41, 8.799, 6.166], [0.768, 8.589, 2.607], [7.931, 1.986, 5.532], [8.802, 11.465, 8.304], [6.721, 10.961, 11.727], [3.995, 10.321, 2.031], [6.285, 5.82, 6.682], [1.981, 5.518, 4.255], [11.271, 3.081, 3.013], [8.704, 8.593, 1.89], [8.624, 7.247, 10.095], [3.196, 8.826, 5.653], [1.931, 8.233, 10.628], [2.852, 5.728, 7.535], [4.414, 2.731, 6.109], [7.563, 4.616, 3.316], [5.344, 11.299, 6.707], [10.261, 6.142, 4.736], [6.931, 11.228, 3.708], [6.111, 1.755, 9.227], [5.589, 7.581, 0.469], [4.827, 1.888, 1.202], [10.622, 11.398, 4.516]], "O": [[8.797, 10.718, 0.771], [1.052, 9.578, 0.497], [6.913, 8.804, 11.052], [2.585, 4.777, 9.523], [0.782, 6.614, 11.535], [9.596, 4.359, 1.994], [8.807, 0.683, 3.781], [6.823, 6.13, 11.228], [6.835, 3.607, 10.14], [11.202, 1.44, 1.299], [9.372, 3.718, 4.811], [3.935, 9.883, 8.245], [12.008, 4.704, 4.845], [4.352, 10.538, 4.521], [6.406, 11.33, 9.18], [3.989, 3.495, 11.799], [8.31, 9.13, 8.501], [6.218, 9.358, 2.195], [10.511, 11.905, 9.8], [0.764, 3.478, 11.328], [0.943, 4.813, 2.263], [11.328, 3.025, 8.656], [8.819, 9.774, 3.963], [3.728, 6.691, 11.595], [1.599, 10.384, 6.256], [5.996, 8.704, 6.361], [9.796, 7.975, 12.007], [11.996, 1.303, 4.729], [10.536, 10.681, 6.753], [3.165, 8.323, 3.013], [5.007, 3.922, 7.905], [8.022, 1.714, 7.828], [0.452, 10.726, 3.205], [1.248, 7.059, 8.415], [0.346, 9.511, 9.422], [4.761, 6.756, 8.436], [3.043, 0.418, 2.172], [6.931, 6.523, 2.124], [7.884, 5.979, 8.194], [7.594, 11.238, 6.175], [1.188, 7.547, 5.104], [7.797, 6.643, 4.918], [5.719, 0.997, 5.174], [4.989, 0.826, 11.137], [1.562, 0.363, 10.458], [2.367, 3.798, 5.98], [6.35, 3.834, 5.254], [4.109, 1.025, 7.984], [10.731, 7.499, 2.8], [6.114, 0.015, 1.678], [10.317, 7.449, 6.534], [6.834, 3.014, 1.716], [4.045, 6.403, 5.4], [8.923, 2.179, 11.277], [4.347, 9.927, 11.722], [9.807, 5.218, 10.663]], "Sr": [[2.612, 2.5, 9.994], [10.885, 10.014, 11.327], [10.96, 6.009, 0.785], [8.946, 3.837, 8.743], [1.014, 12.031, 0.986], [2.02, 12.058, 4.481], [5.702, 7.69, 3.942], [0.059, 5.185, 9.643], [8.758, 1.061, 1.367], [0.376, 11.617, 8.377], [0.067, 2.988, 6.413]]}}, "structure_relaxed_by_dft": {"cubic_cell_side_angstrom": 12.081, "positions_angstrom": {"La": [[2.205, 4.92, 0.258], [0.099, 8.675, 7.154], [8.023, 4.15, 12.043], [11.119, 1.925, 10.839], [5.026, 5.072, 10.138], [5.87, 8.773, 8.871], [3.53, 11.359, 10.046], [8.429, 8.805, 6.207], [0.789, 8.595, 2.522], [7.914, 2.001, 5.54], [8.817, 11.497, 8.324], [6.752, 10.963, 11.734], [3.999, 10.322, 1.987], [6.256, 5.842, 6.689], [1.968, 5.537, 4.286], [11.298, 3.095, 3.0], [8.739, 8.625, 1.845], [8.622, 7.254, 10.118], [3.223, 8.826, 5.608], [2.006, 8.189, 10.594], [2.836, 5.74, 7.57], [4.392, 2.731, 6.149], [7.572, 4.626, 3.332], [5.336, 11.307, 6.747], [10.267, 6.179, 4.736], [6.922, 11.25, 3.713], [6.079, 1.723, 9.265], [5.613, 7.576, 0.474], [4.835, 1.871, 1.177], [10.628, 11.411, 4.502]], "O": [[8.848, 10.736, 0.77], [1.169, 9.636, 0.467], [6.981, 8.794, 11.114], [2.553, 4.823, 9.574], [0.778, 6.633, 11.567], [9.589, 4.34, 1.993], [8.806, 0.691, 3.801], [6.841, 6.109, 11.271], [6.829, 3.588, 10.139], [11.198, 1.457, 1.303], [9.376, 3.729, 4.859], [3.939, 9.9, 8.287], [12.011, 4.737, 4.842], [4.476, 10.489, 4.488], [6.447, 11.338, 9.2], [3.981, 3.47, 11.768], [8.349, 9.155, 8.538], [6.226, 9.384, 2.139], [10.558, 11.907, 9.791], [0.724, 3.497, 11.328], [1.019, 4.733, 2.291], [11.327, 3.034, 8.663], [8.799, 9.764, 3.959], [3.732, 6.674, 11.644], [1.646, 10.415, 6.229], [6.027, 8.645, 6.428], [9.871, 7.99, 11.986], [12.01, 1.301, 4.707], [10.578, 10.724, 6.752], [3.152, 8.369, 3.009], [4.955, 3.948, 7.924], [7.978, 1.724, 7.835], [0.448, 10.722, 3.18], [1.2, 7.064, 8.411], [0.499, 9.591, 9.402], [4.714, 6.796, 8.497], [3.072, 0.41, 2.173], [6.942, 6.547, 2.16], [7.813, 6.001, 8.257], [7.6, 11.229, 6.209], [1.206, 7.564, 5.146], [7.805, 6.642, 4.947], [5.695, 0.991, 5.225], [4.951, 0.764, 11.159], [1.495, 0.415, 10.499], [2.335, 3.818, 6.022], [6.321, 3.843, 5.264], [4.08, 1.016, 8.012], [10.76, 7.491, 2.775], [6.171, 0.042, 1.655], [10.349, 7.474, 6.547], [6.793, 3.05, 1.75], [4.05, 6.435, 5.414], [8.881, 2.118, 11.28], [4.375, 9.873, 11.679], [9.795, 5.182, 10.691]], "Sr": [[2.578, 2.515, 9.963], [10.996, 10.01, 11.274], [10.947, 5.993, 0.755], [8.913, 3.841, 8.752], [1.016, 12.081, 0.995], [2.014, 12.07, 4.461], [5.761, 7.749, 3.955], [0.037, 5.197, 9.655], [8.775, 1.053, 1.387], [0.399, 11.689, 8.357], [0.002, 3.013, 6.388]]}}, "run_times": ["melt and quench on the learned potential PET-MAD-S 1.6 (with VASP's single points, to correct its pressure), 6 runs (97 to 99 atoms): 5,028 to 6,441 s each on 4 vCPUs (AMD EPYC, Intel Xeon).", "r²SCAN+rVV10 relaxation in VASP, 6 runs (97 to 99 atoms): 794 to 2,206 s each on 16 vCPUs (AMD EPYC, Intel Xeon).", "r²SCAN response to a field in VASP, 4 runs (97 atoms): 3,451 to 4,556 s each on 16 vCPUs (AMD EPYC).", "r²SCAN response to a field in VASP (again, by damped steps, as the Born charges had missed their sum rule) (97 atoms): 3,034 s on 16 vCPUs (AMD EPYC).", "r²SCAN+rVV10 force constants in VASP, 4 runs (97 atoms): 781 to 1,081 s each on 16 vCPUs (AMD EPYC).", "r²SCAN+rVV10 elastic constants in VASP, 6 runs (97 to 99 atoms): 1,449 to 4,034 s each on 16 vCPUs (AMD EPYC, Intel Xeon).", "HSE06 levels in VASP, 4 runs (97 atoms): 398 to 603 s each on 16 vCPUs (AMD EPYC, Intel Xeon).", "r²SCAN optical spectrum in VASP, 4 runs (97 atoms): 1,466 to 1,970 s each on 16 vCPUs (AMD EPYC, Intel Xeon)."]}